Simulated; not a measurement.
{"material": "amorphous SiO₂/largely crystalline HfO₂ with an oxide layer of 75% Sc and 25% Al", "family": "dipole layers between amorphous silica and largely crystalline hafnia", "design": {"dopant": "Sc", "codopant": "Al", "share": 25}, "added_cations_1e14_per_cm2": {"Al": 1.81, "Sc": 5.44}, "method": "Learned potentials made this structure. NEP89 quenched the two films, and PET-MAD relaxed them, and then, with every mass set to 25 u, melted the middle of the stack at 5000 K, held it at 3200 K for 4.5 ps, cooled it to 1400 K in 9 ps and then to 100 K, and relaxed it. r²SCAN at 500 eV (PAW, Γ point, dipole correction) then relaxed it for up to 12 steps, towards 0.12 eV/Å. Atoms tagged 0 stayed where the potentials put them, and those tagged 2 moved as one body. The undoped stacks' and crystalline oxides' values were calculated beforehand in the DFT code, with the same PAW files. A threshold shift is the vacuum step of a blank, which is the same stack with a layer of HfO₂, less this stack's.", "check_against_measurements": "This method missed its check: for six elements, differences between mean shifts were 0.32 V off, where 0.25 was allowed and predicting no change gives 0.44. That supports a large change's direction, and not its size. The other quantities are unchecked. Measured with Al alone, in other stacks: +40 mV for each 10¹⁴/cm² (Suarez-Segovia et al., IEEE Electron Device Letters), and +0.12 V for 0.56 nm of its oxide (Zheng et al., IEEE Transactions on Electron Devices, 2022). Measured with Sc alone, in other stacks: −0.05 V for a whole film of its oxide, with fixed charge taken out (Adachi et al., ECS Transactions 11(4), 157, 2007).", "limits": "There is no silicon channel, gate metal or fixed charge, and the layer was put at the interface by hand. The potentials have no explicit long-range electrostatics. PET-MAD's energies favour large dipoles more than r²SCAN's do, so it probably exaggerates differences between layers. The slab's free faces can set its gap. The melt's height is fixed by an assumed volume for each oxide, which the added thickness mostly repeats.", "note": "This is one small glass. Its step scatters from glass to glass by 0.6 to 1.2 V, depending on the layer, so only the mean of many is a prediction. A state's shares are as the DFT code divides it among the atoms, and another division would give other shares.", "zero_of_the_shifts": "The blank only adds HfO₂ to HfO₂, which should shift nothing, yet its vacuum step lies 0.26 ± 0.05 V from that of the stack with no layer, for an unknown cause. So the zero of these shifts is unsure by about that much, and those from the blank were mostly more negative than the measured ones. This layer's mean shift is negative from the blank and positive from the stack with no layer, so the calculation doesn't show which way it moves a threshold.", "threshold_shift_of_all_cells_V": {"mean": -0.063, "standard_error": 0.067, "cells": 127, "mean_from_the_stack_with_no_layer": 0.198}, "r2SCAN": {"vacuum_step_hafnia_less_silica_eV": -2.124, "slab_gap_eV": 4.081, "highest_filled_state_shares": {"O": 0.95, "Si": 0.03, "Hf": 0.0, "Sc": 0.02, "Al": 0.0}, "lowest_empty_state_shares": {"O": 0.37, "Si": 0.0, "Hf": 0.48, "Sc": 0.15, "Al": 0.0}, "threshold_shift_V": 0.848, "largest_force_left_eV_per_angstrom": 0.112, "dopants": {"Al": {"effective_coordination_number": 3.92, "oxygen_bond_angstrom": 1.789, "share_of_its_oxygens_on_Si": 0.12, "share_of_its_oxygens_on_Hf": 0.5}, "Sc": {"effective_coordination_number": 5.03, "oxygen_bond_angstrom": 2.082, "share_of_its_oxygens_on_Si": 0.41, "share_of_its_oxygens_on_Hf": 0.67}}, "Si_O_Si_bridges": 42, "oxygens_on_one_Si": 12, "O_O_bonds": 0}, "structure_from_the_learned_potentials": {"cell_angstrom": [10.5, 10.5, 29.0], "elements": "O O O O O O Si O Si Si Si O O O O O Si Si Si O O O O O O Si Si Si O O O Si O O O O Si O O O O Si O O O O Si Si O O Si Si O O Si O O O O O Si Si Si Si O O O Si O O O Si O O Hf O O Hf Hf Hf O O O Hf O O O O Hf O O O Hf O O Hf O O O O Hf O Hf O O Hf O O O O O O Hf Hf Hf O Hf Hf O O O Hf Hf O Hf O O O Hf O Hf O O O O O O O O Hf Hf O O Hf Sc O Al O O O O Sc O O O Sc Al O Sc O Sc O O Sc", "tags": "01000110010010111010110110011101111010000110111101110000110000011010101022221112112112212212212122211122122221112211111112221112121121212122221111111111111111111111", "positions_angstrom": [[2.609, 7.785, 8.465], [5.889, 4.428, 13.412], [5.663, 5.964, 8.682], [4.306, 8.141, 6.517], [8.296, 1.01, 6.353], [7.736, 0.285, 12.915], [9.504, 4.691, 11.722], [8.242, 5.737, 7.677], [5.286, 4.387, 8.616], [0.295, 5.622, 14.252], [10.488, 8.053, 6.631], [6.395, 3.799, 7.606], [4.487, 0.653, 13.095], [2.153, 3.563, 5.897], [5.001, 4.003, 10.16], [1.072, 9.658, 9.826], [3.583, 4.13, 10.982], [8.825, 5.439, 6.19], [1.29, 8.112, 9.366], [3.838, 4.085, 7.954], [4.726, 1.018, 10.415], [1.51, 6.407, 13.464], [0.274, 1.742, 6.186], [8.041, 4.042, 11.803], [6.949, 7.971, 15.075], [6.728, 1.001, 6.684], [0.624, 3.317, 6.431], [5.908, 8.872, 16.005], [7.616, 7.008, 9.96], [9.493, 0.504, 10.94], [6.477, 1.127, 8.311], [5.762, 0.229, 9.467], [3.655, 2.87, 11.983], [6.962, 10.16, 10.397], [6.27, 2.247, 12.115], [6.797, 8.0, 7.701], [0.927, 3.384, 9.556], [1.538, 8.068, 6.113], [9.853, 0.628, 8.381], [2.889, 5.972, 6.441], [6.051, 10.086, 6.26], [2.425, 6.827, 12.066], [1.048, 1.802, 9.877], [4.785, 4.361, 5.537], [5.898, 7.985, 17.384], [2.299, 4.058, 10.017], [4.768, 1.669, 11.912], [0.123, 0.479, 9.784], [9.567, 6.902, 5.893], [10.268, 4.013, 10.494], [8.172, 10.211, 11.492], [8.097, 7.208, 11.48], [9.976, 4.324, 5.861], [4.895, 9.647, 8.581], [7.15, 6.618, 8.494], [6.222, 2.207, 5.7], [3.306, 1.399, 16.391], [1.524, 7.248, 10.756], [7.487, 4.775, 5.428], [0.604, 3.731, 7.985], [3.409, 4.463, 6.42], [5.507, 8.925, 7.263], [6.265, 3.812, 5.986], [7.018, 3.428, 12.885], [3.274, 7.971, 12.778], [0.049, 7.833, 8.282], [9.426, 6.283, 11.564], [2.859, 7.511, 6.881], [8.675, 8.69, 11.69], [9.984, 9.557, 6.282], [7.892, 2.986, 14.244], [9.77, 0.587, 6.774], [8.904, 3.522, 21.558], [1.911, 8.773, 21.565], [7.155, 10.186, 22.044], [3.655, 1.127, 23.572], [0.092, 4.369, 19.881], [3.453, 0.766, 18.248], [2.022, 3.658, 19.485], [5.406, 2.274, 23.146], [0.6, 4.642, 15.528], [7.706, 2.073, 16.533], [3.66, 8.818, 23.524], [0.185, 0.53, 18.21], [3.393, 4.083, 15.808], [1.908, 6.051, 21.756], [7.157, 6.377, 23.568], [0.407, 7.302, 18.949], [7.156, 4.936, 22.042], [1.907, 3.523, 21.561], [6.801, 2.438, 19.063], [5.41, 3.52, 21.559], [3.656, 10.186, 22.047], [7.149, 7.462, 19.487], [8.906, 8.77, 21.562], [6.118, 6.163, 14.256], [0.158, 6.377, 23.57], [5.405, 0.799, 21.758], [7.157, 1.128, 23.568], [9.01, 9.773, 17.733], [0.252, 6.074, 17.173], [3.616, 4.82, 20.008], [8.906, 2.274, 23.143], [3.658, 3.568, 23.518], [3.73, 7.558, 19.014], [1.909, 7.522, 23.148], [1.907, 0.8, 21.757], [0.156, 1.128, 23.57], [3.658, 6.375, 23.568], [7.148, 5.279, 15.768], [4.46, 9.245, 15.414], [3.918, 2.543, 19.014], [0.157, 10.187, 22.046], [3.657, 4.936, 22.042], [8.94, 8.461, 19.346], [9.512, 10.146, 14.898], [5.383, 3.833, 19.447], [3.572, 5.609, 16.879], [7.234, 4.837, 19.842], [5.356, 10.489, 18.186], [1.672, 1.611, 14.231], [5.407, 7.523, 23.144], [1.907, 2.273, 23.146], [0.156, 8.819, 23.521], [5.414, 8.713, 19.34], [3.622, 9.959, 19.964], [1.578, 1.801, 18.903], [8.906, 0.798, 21.756], [2.02, 8.469, 19.448], [5.405, 8.771, 21.559], [7.326, 0.745, 18.071], [7.32, 9.969, 19.809], [5.407, 6.048, 21.753], [1.912, 9.827, 17.964], [7.154, 8.819, 23.518], [0.106, 9.778, 19.925], [7.157, 3.57, 23.52], [6.925, 10.169, 16.14], [0.154, 3.57, 23.517], [0.156, 4.938, 22.043], [8.907, 7.523, 23.147], [8.908, 6.05, 21.756], [8.897, 7.217, 17.474], [8.775, 3.538, 19.372], [1.846, 2.874, 15.747], [4.405, 6.568, 15.247], [7.968, 3.724, 15.986], [1.796, 4.795, 17.862], [3.385, 5.551, 11.745], [7.008, 6.833, 12.596], [0.381, 1.388, 16.416], [7.122, 6.167, 17.874], [5.323, 5.125, 17.893], [10.186, 4.559, 13.196], [8.886, 4.449, 17.498], [2.838, 7.898, 14.735], [0.618, 0.367, 14.961], [1.806, 9.586, 14.846], [8.826, 8.45, 15.767], [1.95, 6.933, 16.451], [3.383, 0.411, 14.631], [9.973, 6.785, 15.122], [9.179, 1.66, 18.909], [7.882, 0.883, 14.715]]}, "structure_after_r2SCAN": {"cell_angstrom": [10.5, 10.5, 29.0], "elements": "O O O O O O Si O Si Si Si O O O O O Si Si Si O O O O O O Si Si Si O O O Si O O O O Si O O O O Si O O O O Si Si O O Si Si O O Si O O O O O Si Si Si Si O O O Si O O O Si O O Hf O O Hf Hf Hf O O O Hf O O O O Hf O O O Hf O O Hf O O O O Hf O Hf O O Hf O O O O O O Hf Hf Hf O Hf Hf O O O Hf Hf O Hf O O O Hf O Hf O O O O O O O O Hf Hf O O Hf Sc O Al O O O O Sc O O O Sc Al O Sc O Sc O O Sc", "tags": "01000110010010111010110110011101111010000110111101110000110000011010101022221112112112212212212122211122122221112211111112221112121121212122221111111111111111111111", "positions_angstrom": [[2.609, 7.785, 8.465], [5.902, 4.306, 13.347], [5.663, 5.964, 8.682], [4.306, 8.141, 6.517], [8.296, 1.01, 6.353], [7.668, 0.227, 12.841], [9.522, 4.66, 11.648], [8.242, 5.737, 7.677], [5.286, 4.387, 8.616], [0.342, 5.494, 14.132], [10.488, 8.053, 6.631], [6.395, 3.799, 7.606], [4.613, 0.627, 13.051], [2.153, 3.563, 5.897], [5.026, 3.972, 10.149], [1.067, 9.641, 9.838], [3.613, 4.098, 10.971], [8.825, 5.439, 6.19], [1.289, 8.101, 9.359], [3.838, 4.085, 7.954], [4.7, 0.99, 10.375], [1.557, 6.306, 13.386], [0.274, 1.742, 6.186], [8.05, 4.046, 11.724], [6.985, 7.852, 14.934], [6.728, 1.001, 6.684], [0.624, 3.317, 6.431], [5.949, 8.745, 15.865], [7.673, 6.983, 9.938], [9.484, 0.474, 10.929], [6.477, 1.127, 8.311], [5.764, 0.217, 9.449], [3.701, 2.846, 11.985], [6.964, 10.102, 10.344], [6.331, 2.21, 11.943], [6.797, 8.0, 7.701], [0.944, 3.358, 9.536], [1.538, 8.068, 6.113], [9.853, 0.628, 8.381], [2.889, 5.972, 6.441], [6.051, 10.086, 6.26], [2.462, 6.793, 12.01], [1.053, 1.781, 9.884], [4.785, 4.361, 5.537], [5.972, 7.842, 17.233], [2.31, 4.02, 10.035], [4.813, 1.649, 11.858], [0.122, 0.464, 9.778], [9.567, 6.902, 5.893], [10.252, 4.014, 10.398], [8.162, 10.16, 11.439], [8.12, 7.169, 11.46], [9.976, 4.324, 5.861], [4.895, 9.647, 8.581], [7.15, 6.618, 8.494], [6.222, 2.207, 5.7], [3.315, 1.228, 16.202], [1.53, 7.215, 10.731], [7.487, 4.775, 5.428], [0.604, 3.731, 7.985], [3.409, 4.463, 6.42], [5.507, 8.925, 7.263], [6.265, 3.812, 5.986], [7.054, 3.355, 12.778], [3.293, 7.935, 12.748], [0.049, 7.833, 8.282], [9.457, 6.261, 11.599], [2.859, 7.511, 6.881], [8.678, 8.652, 11.686], [9.984, 9.557, 6.282], [7.939, 2.883, 14.117], [9.77, 0.587, 6.774], [8.95, 3.284, 21.366], [1.957, 8.535, 21.373], [7.2, 9.948, 21.851], [3.7, 0.889, 23.38], [0.135, 4.147, 19.704], [3.49, 0.564, 18.036], [2.068, 3.424, 19.299], [5.452, 2.036, 22.954], [0.658, 4.498, 15.39], [7.721, 1.957, 16.415], [3.706, 8.58, 23.331], [0.237, 0.333, 18.008], [3.435, 3.927, 15.691], [1.953, 5.813, 21.563], [7.203, 6.139, 23.375], [0.433, 7.093, 18.832], [7.202, 4.698, 21.85], [1.953, 3.285, 21.369], [6.855, 2.225, 18.946], [5.455, 3.282, 21.367], [3.701, 9.948, 21.854], [7.19, 7.266, 19.336], [8.952, 8.533, 21.369], [6.113, 6.052, 14.156], [0.204, 6.139, 23.378], [5.451, 0.561, 21.566], [7.202, 0.89, 23.376], [9.064, 9.576, 17.538], [0.27, 5.883, 17.043], [3.657, 4.596, 19.816], [8.951, 2.036, 22.951], [3.703, 3.331, 23.325], [3.775, 7.343, 18.806], [1.954, 7.284, 22.955], [1.952, 0.563, 21.565], [0.202, 0.891, 23.378], [3.704, 6.137, 23.376], [7.198, 5.168, 15.632], [4.484, 9.106, 15.313], [3.959, 2.355, 18.77], [0.202, 9.95, 21.854], [3.702, 4.698, 21.849], [8.991, 8.257, 19.165], [9.527, 10.008, 14.737], [5.428, 3.618, 19.257], [3.598, 5.438, 16.787], [7.278, 4.633, 19.659], [5.396, 10.318, 18.036], [1.697, 1.436, 14.033], [5.453, 7.285, 22.951], [1.952, 2.036, 22.953], [0.201, 8.581, 23.329], [5.457, 8.523, 19.154], [3.65, 9.734, 19.77], [1.634, 1.559, 18.749], [8.952, 0.56, 21.563], [2.066, 8.268, 19.242], [5.45, 8.533, 21.366], [7.374, 0.565, 17.921], [7.368, 9.765, 19.628], [5.453, 5.81, 21.561], [1.95, 9.615, 17.758], [7.2, 8.582, 23.326], [0.156, 9.577, 19.733], [7.202, 3.332, 23.327], [6.96, 10.041, 16.002], [0.199, 3.332, 23.324], [0.202, 4.7, 21.851], [8.953, 7.285, 22.954], [8.953, 5.812, 21.563], [8.937, 7.039, 17.338], [8.819, 3.327, 19.193], [1.894, 2.722, 15.543], [4.416, 6.426, 15.188], [7.983, 3.598, 15.838], [1.808, 4.586, 17.71], [3.447, 5.535, 11.704], [6.992, 6.742, 12.511], [0.406, 1.249, 16.239], [7.173, 5.973, 17.734], [5.386, 4.929, 17.729], [10.262, 4.419, 13.076], [8.93, 4.281, 17.338], [2.85, 7.758, 14.696], [0.632, 0.223, 14.783], [1.794, 9.429, 14.764], [8.861, 8.314, 15.628], [1.965, 6.776, 16.38], [3.391, 0.23, 14.453], [10.0, 6.632, 15.001], [9.235, 1.453, 18.732], [7.917, 0.784, 14.618]]}, "run_times": ["melt and quench of 2 cells with the learned potential PET-MAD, 64 runs (164 atoms): 2,057 to 5,938 s each on 4 vCPUs (AMD EPYC, Intel Xeon).", "r²SCAN relaxation, 128 runs (164 atoms): 103 to 852 s each on 16 vCPUs (AMD EPYC, Intel Xeon).", "HSE06 single point, 4 runs (164 atoms): 403 to 654 s each on 16 vCPUs (AMD EPYC)."]}